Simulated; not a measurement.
{"material": "amorphous Ca₅₂W₂₇Ni₁₁Hf₁₀", "family": "amorphous metals", "design": {"base": "Ca", "second": "Hf", "second_percent": 10, "third": "Ni", "third_percent": 11, "fourth": "W", "fourth_percent": 27}, "nominal_atomic_percent": {"Ca": 52.0, "Hf": 10.0, "Ni": 11.0, "W": 27.0}, "method": "The learned potential PET-MAD-S 1.6 cooled 6 melts of about 100 atoms (starting temperature 2400 to 3100 K) at 26 to 34 K/ps, with its pressure corrected to DFT's, to 45% of their starting temperature, and then to 300 K in a few ps. r²SCAN then relaxed each glass's atoms and volume at 0 K. So fast a quench leaves more disorder than a real glass has, and the composition may really crystallise or unmix. VASP then calculated the cells in r²SCAN at one k-point, without spin. A cell counts as relaxed if no force is over 0.15 eV/Å. A learned potential proposes how the ions follow a strain, and directions in which it slides are pinned. That can leave one cell's modulus a fifth too high. The moduli are Voigt's averages, an upper bound. Neighbours are counted within the mean of their solid-angle shells, and their means are over the atoms. The mean bond length averages each kind of bond's median. In the list of neighbours alone, the pairs of Ca with any metal are instead counted up to the first minimum in each pair's radial distribution function, pooled over our metallic glasses: 5.02 Å for Ca–Ca, 4.40 Å for Ca–Hf, 4.02 Å for Ca–Ni and 4.22 Å for Ca–W. Those minima are broad, and cutoffs that were 0.1 Å shorter would lower the count around Ca by 2%. The longest of those pairs needn't touch. The solid-angle shells leave out a large atom's furthest neighbours, so the mean coordination number is under this list's average of 12.8, and the mean bond length is shorter than it would be over this list's pairs. Counts up to those minima weren't in the check against measurements. The formation energy is from the elements' crystals and molecules, whose runs had their own cutoff and k-meshes, with no correction.", "check_against_measurements": {"summary": "Against measurements on amorphous metals, this method's mean error, and its root-mean-square error in a change, were: density 3% high and 9% (31 cases); Young's modulus 9% low and 17% (58 cases, and 2 with no value). Over amorphous materials of all sorts, they were 1% high and 2% for 50 bond lengths, and 1% high and 13% for 53 coordination numbers. No formation energy or thermal conductivity was compared. Magnetisations were compared almost only for alloys rich in Fe, Co and Ni. The spins start parallel, so a dilute alloy can keep a moment here and really be no ferromagnet, as Co₄₅Y₅₅ did, with 0.12 T.", "properties": {"density": {"bar": "missed, with an error in a change of 9%, against a bar of 5.5% and 80% for predicting no change", "least_change_taken_as_resolved": "10%"}, "Young's modulus": {"bar": "missed, with an error in a change of 17% (20% among films), against a bar of 11% and 81% for predicting no change", "least_change_taken_as_resolved": "22%"}}}, "caution": "Some of these results are doubtful; see the notes after them.", "density_g_per_cm3": {"mean": 5.359, "standard_error": 0.027, "cells": 6}, "youngs_modulus_gpa": null, "mean_coordination": {"mean": 11.967, "standard_error": 0.042, "cells": 6}, "mean_bond_length_angstrom": {"mean": 3.368, "standard_error": 0.006, "cells": 6}, "formation_energy_ev_per_atom": {"mean": 0.267, "standard_error": 0.005, "cells": 6}, "reuss_lower_bound_on_youngs_modulus_gpa": null, "neighbours": {"Ca": {"Ca": {"number": 10.429, "median_distance_angstrom": 3.944}, "Hf": {"number": 0.904, "median_distance_angstrom": 3.529}, "Ni": {"number": 0.862, "median_distance_angstrom": 3.018}, "W": {"number": 1.452, "median_distance_angstrom": 3.369}}, "Hf": {"Ca": {"number": 4.7, "median_distance_angstrom": 3.529}, "Hf": {"number": 1.167, "median_distance_angstrom": 3.118}, "Ni": {"number": 1.9, "median_distance_angstrom": 2.651}, "W": {"number": 5.35, "median_distance_angstrom": 2.972}}, "Ni": {"Ca": {"number": 4.076, "median_distance_angstrom": 3.018}, "Hf": {"number": 1.727, "median_distance_angstrom": 2.651}, "Ni": {"number": 0.727, "median_distance_angstrom": 2.607}, "W": {"number": 2.985, "median_distance_angstrom": 2.623}}, "W": {"Ca": {"number": 2.796, "median_distance_angstrom": 3.369}, "Hf": {"number": 1.981, "median_distance_angstrom": 2.972}, "Ni": {"number": 1.216, "median_distance_angstrom": 2.623}, "W": {"number": 6.272, "median_distance_angstrom": 2.773}}}, "notes_on_the_results": {"known_limit": "A later test found that the cells of amorphous Ca₅₂W₂₇Ni₁₁Hf₁₀ have partly unmixed. On average, Ca is 91% of the atoms in a cell's richer half and 29% in the other, where a random mix would give about 61% and 43%. The means over the cells may therefore depend on their size, and needn't be a uniform film's.", "why_null": "Values of youngs_modulus_gpa and reuss_lower_bound_on_youngs_modulus_gpa that aren't known to be sound are left out."}, "run_times": ["melt and quench on the learned potential PET-MAD-S 1.6 (with VASP's single points, to correct its pressure), 6 runs (100 atoms): 7,299 to 18,436 s each on 4 vCPUs (AMD EPYC, Intel Xeon).", "r²SCAN relaxation in VASP, 6 runs (100 atoms): 3,137 to 6,068 s each on 16 vCPUs (AMD EPYC).", "r²SCAN elastic constants in VASP, 6 runs (100 atoms): 4,132 to 6,141 s each on 16 vCPUs (AMD EPYC, Intel Xeon)."]}